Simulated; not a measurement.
{"formula": "Na4NiRuO6", "space_group": "C2", "property": "electric field gradients and quadrupole couplings", "method": {"name": "r²SCAN+U (U = 2.4 eV on Ni)", "program": "our DFT code", "known_error": "In our tests on 74 crystals, none a known magnet or with a U, 83 quadrupole couplings lay typically 10% from the measured ones, but small ones can be far off, and in four salts with nearly degenerate d orbitals Fe's Mössbauer splittings were mostly 1.6 to 3 times too large."}, "notes": ["The gradients are for atoms at rest. Vzz is the tensor's principal value of largest size. A coupling is the size of eQVzz/h, for the isotope's tabulated quadrupole moment Q (Stone, IAEA, INDC(NDS)-0833, 2021). A site's number counts its element's sites in the structure's order.", "The gradient at Ni is less sure than the known error says. In our repeats of gradients over 0.3 × 10²¹ V/m² that passed our other checks, our DFT code's and VASP's sizes differed by over a quarter at 17 of 48 sites of Ni and 12 of 44 of Ir, against 4% of all others.", "The gradients are those of the magnetic state, whose order, uneven filling of the orbitals or slight distortion can give a site a gradient or an asymmetry that the structure's symmetry forbids. Where it makes a site's atoms differ, the largest is given. An NQR line leaves out the hyperfine field of that order, which would split it.", "The remaining notes are on the crystal's structure and ground state.", "r²SCAN+U can choose the wrong magnetic order, or give one to a crystal that really has none."], "caution": "The crystal's structure or ground state is in some doubt; see the notes after the results.", "structure": {"cell": {"a": 5.37, "b": 9.128, "c": 5.62, "beta": 109.63}, "sites": [["Na", "2a", 0, 0, 0], ["Na", "2a", 0, 0.3165, 0], ["Na", "2a", 0, 0.6645, 0], ["Na", "2b", 0, 0.1571, 0.5], ["Ni", "2b", 0, 0.8203, 0.5], ["Ru", "2b", 0, 0.4856, 0.5], ["O", "4c", 0.1977, 0.6563, 0.7046], ["O", "4c", 0.2436, 0.4711, 0.3053], ["O", "4c", 0.238, 0.3452, 0.7177]], "relaxed_in": "r²SCAN+U (U = 2.4 eV on Ni)", "starting_structure": "a calculated one from the Open Quantum Materials Database"}, "values": {"sites": {"Na1": {"Vzz_1e21_V_per_m2": -1.72, "asymmetry": 0.79, "Vzz_axis": "at 39° to its shortest bond (to O)", "isotope": "23Na", "quadrupole_coupling_size_MHz": 4.33, "highest_NQR_line_MHz": 2.38}, "Na2": {"Vzz_1e21_V_per_m2": -1.29, "asymmetry": 0.36, "Vzz_axis": "at 41° to its shortest bond (to O)", "isotope": "23Na", "quadrupole_coupling_size_MHz": 3.25, "highest_NQR_line_MHz": 1.66}, "Na3": {"Vzz_1e21_V_per_m2": -2.03, "asymmetry": 0.09, "Vzz_axis": "at 13° to its shortest bond (to O)", "isotope": "23Na", "quadrupole_coupling_size_MHz": 5.11, "highest_NQR_line_MHz": 2.56}, "Na4": {"Vzz_1e21_V_per_m2": 1.01, "asymmetry": 0.44, "Vzz_axis": "at 68° to its shortest bond (to O)", "isotope": "23Na", "quadrupole_coupling_size_MHz": 2.54, "highest_NQR_line_MHz": 1.31}, "Ni": {"Vzz_1e21_V_per_m2": -3.69, "asymmetry": 0.1, "isotope": "61Ni", "quadrupole_coupling_size_MHz": 14.5, "highest_NQR_line_MHz": 7.24}, "Ru": {"Vzz_1e21_V_per_m2": 3.5, "asymmetry": 0.73, "isotope": "101Ru", "quadrupole_coupling_size_MHz": 38.9, "highest_NQR_line_MHz": 10.8}, "O1": {"Vzz_1e21_V_per_m2": -7.45, "asymmetry": 0.55, "isotope": "17O", "quadrupole_coupling_size_MHz": 4.61, "highest_NQR_line_MHz": 1.31}, "O2": {"Vzz_1e21_V_per_m2": -8.06, "asymmetry": 0.62, "isotope": "17O", "quadrupole_coupling_size_MHz": 4.99, "highest_NQR_line_MHz": 1.41}, "O3": {"Vzz_1e21_V_per_m2": 6.32, "asymmetry": 0.46, "isotope": "17O", "quadrupole_coupling_size_MHz": 3.91, "highest_NQR_line_MHz": 1.13}}}, "ground_state": {"method": "r²SCAN+U", "program": "our DFT code", "energy_above_hull_meV_per_atom": 25, "magnetic_order": "antiferromagnetic"}, "notes_on_the_results": {"notes": ["The remaining notes are on the crystal's structure and ground state.", "The electrons with a U may settle in several states, and this is the lowest that a search found in this cell.", "The crystal has moments on Ru, which has no U, and in our tests on such compounds the gap in r²SCAN+U was typically a third of HSE06's.", "The ground state leaves out spin–orbit coupling, which is strong on Ru, and can change or remove the moments, and with them the order and any gap."]}, "run_times": {"this_property": ["Our DFT code, r²SCAN+U single point with electric field gradients (24 atoms, 144 k-points, spin-polarised): 52 s on 16 vCPUs (Intel Xeon)."]}}